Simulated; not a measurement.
{"formula": "Sc3CrO6", "space_group": "R-3", "property": "the optical frequencies, with the atoms that move in each", "method": {"name": "lattice dynamics at Γ, starting from the crystal as relaxed in AM05", "program": "VASP 6.6.1", "run_in": "AM05", "as_run": ["VASP calculated the vibrations at Γ from displacements in AM05, for the relaxed crystal, in its magnetic order."], "in_general": "The harmonic frequencies at the zone centre of the primitive cell are calculated in the ground state's own method and magnetic order, for a metal or an insulator. They leave out the longitudinal shift, anharmonicity and the rest of the zone, so they can't show that a crystal is stable. Against 15 or more crystals' measurements, r²SCAN's and HSE06's highest frequency was typically 2 or 3% off, more if soft. Our DFT code gives the force constants, or VASP the forces on displaced atoms, from which our own scripts take them. The scripts impose the crystal's symmetry and the acoustic sum rule, and find the modes."}, "notes": ["VASP calculated the vibrations at Γ from displacements in AM05, for the relaxed crystal, in its magnetic order."], "structure": {"cell": {"a": 8.735, "c": 10.162}, "sites": [["Sc", "18f", 0.0431, 0.2676, 0.2043], ["Cr", "3a", 0, 0, 0], ["Cr", "3b", 0, 0, 0.5], ["O", "18f", 0.0251, 0.2086, 0.4011], ["O", "18f", 0.0276, 0.1866, 0.879]], "relaxed_in": "AM05", "starting_structure": "a calculated one from the Alexandria database"}, "values": {"lowest_optical_vibration_at_Γ_in_cm⁻¹": 161, "highest_vibration_at_Γ_without_the_longitudinal_shift_in_cm⁻¹": 674}, "notes_on_the_results": {"notes": ["Optical vibrations at Γ in cm⁻¹, each with the element that has the largest share of its kinetic energy: 161 (×2, 58% Sc), 168 (51% Sc), 204 (90% Sc), 215 (×2, 42% Cr), 226 (×2, 87% Sc), 235 (65% Sc), 244 (92% Sc), 263 (×2, 51% O), 273 (63% Cr), 303 (×2, 35% O), 308 (×2, 62% O), 317 (53% O), 321 (×2, 47% O), 323 (68% O), 340 (67% O), 347 (×2, 56% O), 365 (×2, 67% O), 376 (84% O), 379 (×2, 67% Sc), 390 (74% O), 391 (92% O), 391 (×2, 63% O), 410 (×2, 86% O), 411 (66% O), 419 (×2, 60% O), 420 (79% O), 434 (97% O), 455 (57% O), 457 (×2, 77% O), 499 (×2, 93% O), 515 (74% O), 517 (×2, 89% O), 554 (×2, 99% O), 575 (96% O), 613 (×2, 91% O), 619 (×2, 97% O), 640 (96% O), 674 (98% O). In a polar crystal these are the transverse frequencies.", "Each element's frequency in cm⁻¹, if one of its atoms moved in every primitive cell, all in step, with the other atoms held, as a root mean square over sites and directions: Sc 299, Cr 330 and O 450. The root mean square of all the frequencies at Γ, with the three acoustic ones as zero, is 399 cm⁻¹."]}, "run_times": {"this_calculation": ["VASP, AM05 forces in one displaced cell for Γ phonons, 20 runs (20 atoms, 81 k-points, spin-polarised): 5.4 to 10 min each on 16 vCPUs, summing to 2.7 h."]}}